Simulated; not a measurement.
{"formula": "CsAuPuSe3", "space_group": "Cmcm", "property": "Bader charges", "method": {"name": "r²SCAN+rVV10, with Bader's analysis of the density", "program": "our DFT code", "known_error": "In our tests on over 100 crystals, our DFT code's and VASP's mean charges of an element differed by 0.01 e in the median, and by about 0.3 e at most, in perchlorates, where our DFT code's match a calculation with all the electrons."}, "notes": ["Sites are numbered by element in the order of the structure's list, and are given only where an element's atoms differ by 0.05 e or more.", "A Bader charge is not an oxidation state: in a salt it's usually smaller, and in an alloy it also counts how the atoms share the space.", "Our own script averages the atoms' charges, and gives any maximum of the density on a bond between two like atoms of a non-metal or metalloid to those atoms.", "The values leave out spin–orbit coupling.", "The remaining notes are on the crystal's structure and ground state.", "A partly filled 5f shell has several states in r²SCAN, and a calculation can end in one that is up to 0.1 eV per atom above the lowest, with another gap and another ranking of the magnetic orders.", "r²SCAN puts the filled 5f levels of plutonium too high and the empty ones too low, so the real gap may be much wider than r²SCAN's.", "The ground state's band edges weren't searched for again with spin–orbit coupling, so its gap with that may be too wide. The ground state's two gaps alone don't show whether spin–orbit coupling has inverted the bands.", "r²SCAN+rVV10 can choose the wrong magnetic order, or give one to a crystal that really has none."], "caution": "The crystal's structure or ground state is in some doubt; see the notes after the results.", "structure": {"cell": {"a": 4.221, "b": 15.637, "c": 10.742}, "sites": [["Cs", "4c", 0, 0.2536, 0.25], ["Au", "4c", 0, 0.546, 0.25], ["Pu", "4a", 0, 0, 0], ["Se", "4c", 0, 0.9403, 0.25], ["Se", "8f", 0, 0.3796, 0.5395]], "relaxed_in": "r²SCAN+rVV10", "starting_structure": "a calculated one from the Alexandria database"}, "values": {"mean_charges_e": {"Cs": 0.8, "Au": -0.14, "Pu": 1.79, "Se": -0.82}, "charges_of_unlike_sites_e": {"Se1": -0.76, "Se2": -0.85}, "mean_basin_volumes_Å3": {"Cs": 36.5, "Au": 23.8, "Pu": 19.7, "Se": 32.4}}, "ground_state": {"method": "r²SCAN+rVV10", "program": "our DFT code", "energy_above_hull_meV_per_atom": 0, "magnetic_order": "antiferromagnetic", "kind_of_order_is_decided_in_this_method": false}, "notes_on_the_results": {"notes": ["The remaining notes are on the crystal's structure and ground state.", "The ground state's moments on plutonium are the spins alone, without the orbital moments that spin–orbit coupling brings. The real moments on plutonium, and their order, may be quite different, or they may vanish.", "The magnetic order is undecided, since the lowest states are too close to rank with confidence."]}, "run_times": {"this_property": ["Our DFT code, r²SCAN+rVV10 single point with Bader charges (24 atoms, 60 k-points, spin-polarised): 8.7 min on 16 vCPUs (Intel Xeon)."]}}